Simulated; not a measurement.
{"property": "binding of a point defect to a dislocation", "host": "GaAs", "host_structure": "zinc-blende", "dislocation": "90° Shockley partial", "burgers_vector": "1/6⟨112⟩, 2.31 Å long", "line": "⟨110⟩", "glide_plane": "{111}", "core": "Ga core", "form": "glide set, with the double-period reconstruction", "defect": "Si in place of As", "series": ["Substitutes for As, and its vacancy, at the 90° Shockley partial (Ga core; double period) in GaAs, by defect", "Si in place of As at the dislocations of GaAs, by dislocation"], "definition": "The defect's energy in the perfect crystal less that at its best place found at the core, each over the same cell without it, so that a positive value means attraction. The defect is defined by the atoms added and removed, and may take any shape. The main value has the Fermi level at the middle of each method's own gap, and on each side the charge that HSE06 makes stable there, among those found. The cores' own bands keep their filling.", "cell": "A periodic cell of 576 atoms, 16.0 Å long along the line, has two straight dislocations of opposite sign, joined by a ribbon of intrinsic stacking fault. Each lies 20 Å from the nearest other, and the cell was strained to cancel its mean stress, except along the line. The two cores are chemically unlike, and can carry opposite charges, which shifts each one's electrostatic potential. One dislocation takes the defect.", "method": "Plane-wave PAW DFT in our DFT code, at 0 K, with no vibrations or spin–orbit coupling. Every run has a cutoff of 330 eV (the middle of its fade, and below the program's default for many elements), with our DFT code's larger frozen core for As, and Gaussian smearing of 0.01 eV. r²SCAN relaxed the structures, at its own lattice. The values in HSE06 and a dielectric-dependent r²SCAN hybrid (8.6% exact exchange, which is 1/ε∞ in r²SCAN) are single points on those. Each supercell's energy follows our DFT code's search for lower electronic states, magnetic ones included. The reference is a perfect supercell of 576 atoms with the same length along the line. Forces are under 0.02 eV/Å, at the k-point (¼, ¼, ¼). Charged cells have Kumagai and Oba's correction, with r²SCAN's static permittivity (a mean of 13.7), and the two cells are aligned by the potential at the atoms farthest from the cores. A charge counts only where our own test finds its carriers bound to the defect, and not spread through the cell or along a core. A carrier that only a hybrid's own relaxation would trap is missed.", "search": "At the core the learned potential PET-MAD made 64 relaxations, from unlike sites and from random leaps. At each charge of the main search another learned potential relaxed 44 starts. DFT relaxed 29 structures: the lowest of those and some sites picked for their strain or bonding, and at other charges its own lowest and some with a bond opened. The perfect crystal was searched likewise, with 3 in DFT.", "known_errors": "This kind of calculation missed its small check against measurements. In Si, r²SCAN binds neutral O 44% and neutral B 90% more strongly than measured, and neutral Au 53% more weakly, though measurements average over sites. A weaker check of sites, mostly against images of nitride alloys, passed with 9 of 10: in eight cases in GaN, AlN and diamond (four from one experiment) r²SCAN puts the solute on the observed side of the core, as its size alone would, and in GaN it picks the dislocation that gathers more Al, but not the one that gathers more Mg. Binding energies in other hosts, and the charge levels, are unchecked. In 15 repeats, a cell with 1.8 times the atoms changed r²SCAN's binding by 0.025 eV (3%) on average, and by up to 0.08 eV (20%) for a charged dopant in GaAs. In 5, a longer line changed it by 0.016 eV (1%) on average. In 29 random cases, two searches from different seeds, one twice as wide and neither with exchanges of atoms, gave main values within 0.05 eV in 25. For a vacancy and an interstitial in SiC they differed by 0.6 and 0.7 eV (19 and 66%). In 6 cases the energy at some charge differed by over 0.1 eV, so the other charges and the levels are less sure. On 67 bindings in 14 semiconductors, r²SCAN in VASP differed by 0.024 eV (2%) on average, and at most by 0.18 eV (43%), for Cu in InP. That leaves out five in which VASP ended in another spin state, and those in which it gave no value. In 58 tests of r²SCAN, PBEsol and RPBE on small cells, these settings gave forces within 0.5% of those at 600 eV with the default cores.", "doubts": ["A charged defect's binding here includes the electrostatic potential of a charged line, which depends on the distance to the other core, and in a real crystal on its screening."], "charge": {"at_the_core": 1, "in_the_perfect_crystal": -1}, "binding_energy_eV": {"r²SCAN": 0.04, "HSE06": 0.13, "dielectric-dependent r²SCAN hybrid": 0.05}, "agreement": "All find attraction. They span 0.09 eV, or 123% of their mean size.", "by_charge": {"+3": {"r²SCAN at the core": "4 Ga at 2.34–2.56 Å, 0.0 μB, but not stable while the clean core is neutral, so the core itself may hold these carriers", "r²SCAN in the perfect crystal": "not calculated"}, "+2": {"r²SCAN at the core": "4 Ga at 2.36–2.58 Å, 1.0 μB, but not stable while the clean core is neutral, so the core itself may hold these carriers", "r²SCAN in the perfect crystal": "not calculated"}, "+1": {"r²SCAN at the core": "4 Ga at 2.36–2.58 Å, 0.0 μB", "r²SCAN in the perfect crystal": "leaves holes in a band"}, "0": {"r²SCAN at the core": "4 Ga at 2.40–2.46 Å, 1.0 μB", "r²SCAN in the perfect crystal": "leaves holes in a band"}, "−1": {"r²SCAN at the core": "4 Ga at 2.41–2.48 Å, 0.0 μB", "r²SCAN in the perfect crystal": "4 Ga at 2.37 Å, 0.0 μB", "binding_eV": {"r²SCAN": 0.01, "HSE06": 0.02}}}, "charge_levels": {"about": "Transitions between the charges that count, in eV above the perfect crystal's valence edge, so with no shallow, hydrogen-like ones. HSE06 has only the charges that r²SCAN makes stable in or near its gap, at the core or in the crystal. The core's are given only within the window in which the clean core stays neutral, as judged by the clean array's bands and by opening a bond to trap two carriers. Here it's narrowed by a deeper trap, which separate runs found by relaxing a guest's charged form without the guest.", "r²SCAN": {"crystal's_gap": 0.96, "in_the_perfect_crystal": "none found", "window": [0.25, 0.82], "at_the_core": {"+1/−1": 0.49}, "binding_eV_with_the_Fermi_level_at_the_window's_ends": [0.49, 0.01]}, "HSE06": {"crystal's_gap": 1.36, "in_the_perfect_crystal": "none found", "window": [0.48, 1.19], "at_the_core": {"+1/−1": 0.74}, "binding_eV_with_the_Fermi_level_at_the_window's_ends": [0.54, 0.02]}}, "by_place": {"about": "r²SCAN's binding at each unlike place that it relaxed, with the charge −1 there and in the perfect crystal. It leaves out 2 where the defect didn't hold that charge or the other dislocation changed, which may be lower.", "columns": ["x from the core's middle (Å)", "y", "the clean site's volume (% over the crystal's)", "nearest atoms", "binding (eV)"], "rows": [[-10.5, -10.2, 0.2, "4 Ga at 2.37–2.38 Å", 0.02, "between the dislocations"], [-2.3, -3.5, 8.1, "4 Ga at 2.41–2.48 Å", 0.01], [1.2, -3.6, 5.6, "4 Ga at 2.39–2.44 Å", -0.01], [1.2, -3.6, 4.9, "4 Ga at 2.37–2.46 Å", -0.01], [-0.8, -0.4, 2.2, "4 Ga at 2.35–2.42 Å", -0.4], [0.7, -0.4, 2.0, "4 Ga at 2.35–2.43 Å", -0.42], [3.3, 3.0, -3.4, "4 Ga at 2.33–2.36 Å", -0.46]]}, "structures_in_r²SCAN": {"about": "Of the main states. Atoms are given in Å from the guest, with z along the line, and at the core y normal to {111}. The crystal's nearest neighbours are 2.45 Å apart. A Löwdin charge depends on its basis, and suits only a comparison of the two places.", "clean_core": {"period_ang": 8.02, "in_8.02_ang_of_line": {"rings_of_3_4_5_or_7_atoms": {"5": 4, "7": 8}, "atoms_without_their_four_usual_neighbours": {"Ga bonded to 3 As and 1 Ga": 4}}, "shortest_and_longest_bonds_ang": {"Ga–As": [2.4, 2.6], "Ga–Ga": [2.47, 2.47]}, "least_and_greatest_bond_angle_deg": [92, 136]}, "at_the_core": {"ang_from_the_core's_middle": 0.4, "side": "level with its middle", "clean_site's_Voronoi_volume_percent_over_the_crystal's": 2.2, "clean_site's_neighbours": {"Ga": 4}, "electron's_potential_energy_at_the_clean_site_over_the_far_atoms'_eV": 0.48, "nearest_atoms": "4 Ga at 2.36–2.58 Å", "ang_off_its_site": 1.04, "host_atoms_that_moved_over_0.3_bonds": 1, "Lowdin_charge_e": -0.02, "moment_added_to_the_cell_muB": 0.0, "charge_correction_eV": 0.06, "atoms": ["Si 0.00 0.00 0.00", "Ga -0.33 0.96 2.14", "Ga -0.14 -2.38 0.33", "Ga -0.82 0.91 -2.16", "Ga 2.45 0.76 0.33", "As -0.32 3.30 -1.71", "Ga -3.57 0.97 0.54", "As 1.06 -3.31 -1.64", "As 0.53 -0.02 -3.98", "As 3.79 -0.09 -1.57", "As -2.55 -3.23 0.43", "As -0.37 3.36 2.39", "As 1.05 -3.32 2.32", "As 0.44 -0.07 4.20", "Ga -1.36 4.14 0.31", "As 2.99 3.19 0.36", "As 3.74 -0.07 2.31", "Ga -0.01 -2.42 -3.69"]}, "in_the_perfect_crystal": {"nearest_atoms": "4 Ga at 2.37 Å", "ang_off_its_site": 0.0, "host_atoms_that_moved_over_0.3_bonds": 0, "Lowdin_charge_e": -0.07, "moment_added_to_the_cell_muB": 0.0, "charge_correction_eV": 0.05, "atoms": ["Si 0.00 0.00 0.00", "Ga -1.12 0.79 -1.94", "Ga -1.12 0.79 1.94", "Ga 0.00 -2.37 0.00", "Ga 2.24 0.79 0.00", "As -0.01 0.01 4.00", "As 1.15 -3.28 1.99", "As -0.01 0.01 -4.00", "As 3.47 0.01 1.99", "As 2.32 3.26 0.00", "As -1.16 3.26 2.01", "As -2.30 -3.28 0.00", "As 1.15 -3.28 -1.99", "As -3.46 0.01 2.01", "As -3.46 0.01 -2.01", "As 3.47 0.01 -1.99", "As -1.16 3.26 -2.01"]}}, "run_times": ["r²SCAN relaxation of the host alone in the dipole's cell, with a search for lower electronic states, in our DFT code (576 atoms): 49 s on one H100.", "a search of a defect's sites and shapes, with the learned potential PET-MAD, 2 runs (576 atoms): 222 to 307 s each on 16 vCPUs (AMD EPYC).", "r²SCAN relaxation of the defect in the dipole's cell, with a search for lower electronic states, in our DFT code, 26 runs (576 atoms): 43 to 306 s each on one H200.", "relaxations with a learned potential, and not DFT, 8 runs (576 atoms): 4 to 20 s each on one shared H100.", "r²SCAN relaxation of the defect in the dipole's cell, with a search for lower electronic states, in our DFT code, 3 runs (576 atoms): 48 to 160 s each on one H100.", "r²SCAN relaxation of the host after the guest has left, in the dipole's cell, with a search for lower electronic states, in our DFT code, 2 runs (576 atoms): 62 to 67 s each on one H200.", "r²SCAN relaxation of the host after the guest has left, in the dipole's cell, with a search for lower electronic states, in our DFT code (576 atoms): 78 s on one H100.", "HSE06 single point of the defect in the dipole's cell, with a search for lower electronic states, in our DFT code (576 atoms): 102 s on one H100.", "HSE06 single point of the host alone in the dipole's cell, with a search for lower electronic states, in our DFT code (576 atoms): 87 s on one H200.", "HSE06 single point of the defect in the dipole's cell, with a search for lower electronic states, in our DFT code, 2 runs (576 atoms): 89 to 90 s each on one H200.", "r²SCAN relaxation of carriers that the clean core traps, in the dipole's cell, with a search for lower electronic states, in our DFT code, 2 runs (576 atoms): 49 to 93 s each on one H200.", "HSE06 single point of carriers that the clean core traps, in the dipole's cell, with a search for lower electronic states, in our DFT code (576 atoms): 87 s on one H200.", "dielectric-dependent r²SCAN hybrid single point of the defect in the dipole's cell, with a search for lower electronic states, in our DFT code (576 atoms): 114 s on one H200.", "dielectric-dependent r²SCAN hybrid single point of the host alone in the dipole's cell, with a search for lower electronic states, in our DFT code (576 atoms): 120 s on one H200.", "r²SCAN relaxation of the host alone in the perfect supercell, with a search for lower electronic states, in our DFT code (576 atoms): 41 s on one H100.", "r²SCAN relaxation of the defect in the perfect supercell, with a search for lower electronic states, in our DFT code, 2 runs (576 atoms): 43 to 92 s each on one H200.", "r²SCAN relaxation of the defect in the perfect supercell, with a search for lower electronic states, in our DFT code (576 atoms): 58 s on one H100.", "HSE06 single point of the defect in the perfect supercell, with a search for lower electronic states, in our DFT code (576 atoms): 86 s on one H200.", "HSE06 single point of the host alone in the perfect supercell, with a search for lower electronic states, in our DFT code (576 atoms): 87 s on one H200.", "dielectric-dependent r²SCAN hybrid single point of the defect in the perfect supercell, with a search for lower electronic states, in our DFT code (576 atoms): 121 s on one H200.", "dielectric-dependent r²SCAN hybrid single point of the host alone in the perfect supercell, with a search for lower electronic states, in our DFT code (576 atoms): 114 s on one H200."]}